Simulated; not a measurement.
{"formula": "SrSi7N10", "space_group": "Pc", "property": "band gap under pressure", "method": {"name": "r²SCAN, from cells of slightly less and more volume with the shape and atoms relaxed, at 0 K", "program": "dft", "known_error": "In our tests of r²SCAN on nine mostly stiff crystals without moments, the gap's dE/d ln V was on average 1.0 eV from the measured one and its dE/dP 7 meV per GPa, though a soft crystal's error per GPa can be many times that."}, "notes": ["The remaining notes are on the crystal's structure and ground state.", "The gap in r²SCAN is typically 20 to 30% too narrow, by our tests."], "values": {"gap_slope_with_pressure_meV_per_GPa": 30.4, "gap_slope_with_log_volume_eV": -4.97, "least_direct_gap_slope_with_log_volume_eV": -6.94, "hydrostatic_bulk_modulus_GPa": 164}, "structure": {"cell": {"a": 6.835, "b": 6.729, "c": 9.61, "beta": 106.11}, "sites": [["Sr", "2a", 0.005, 0.0507, 0.0054], ["Si", "2a", 0.1015, 0.3761, 0.3556], ["Si", "2a", 0.2852, 0.3654, 0.6721], ["Si", "2a", 0.4121, 0.0258, 0.3372], ["Si", "2a", 0.467, 0.3708, 0.9773], ["Si", "2a", 0.5972, 0.0267, 0.649], ["Si", "2a", 0.6548, 0.3805, 0.2811], ["Si", "2a", 0.8419, 0.395, 0.5913], ["N", "2a", 0.0635, 0.3821, 0.532], ["N", "2a", 0.2037, 0.156, 0.3335], ["N", "2a", 0.2471, 0.416, 0.8405], ["N", "2a", 0.3827, 0.1317, 0.6879], ["N", "2a", 0.4524, 0.4619, 0.1411], ["N", "2a", 0.5043, 0.1175, 0.9931], ["N", "2a", 0.6319, 0.1298, 0.3006], ["N", "2a", 0.6644, 0.4986, 0.4406], ["N", "2a", 0.7952, 0.1659, 0.6437], ["N", "2a", 0.872, 0.422, 0.2263]], "relaxed_in": "r²SCAN", "starting_structure": "a calculated one from the Materials Project"}, "ground_state": {"method": "r²SCAN", "program": "dft", "energy_above_hull_meV_per_atom": 16, "band_gap_eV": 4.55, "magnetic_order": "none"}, "notes_on_the_results": {"notes": ["With 2% less and more volume (steps of 0.02 in ln V), and the shape and atoms relaxed, the pressure changes by +3.38 and −3.17 GPa, which is a bulk modulus of 164 GPa. Each 1% of volume changes a by 0.30%, b by 0.34% and c by 0.31%, and the angles too.", "The r²SCAN gap changes by +99 meV when squeezed and by −100 meV when stretched, so dE/d ln V is −4.97 eV and dE/dP is 30.4 meV per GPa.", "The least direct gap changes by +137 meV when squeezed and by −141 meV when stretched, so its dE/d ln V is −6.94 eV and its dE/dP is 42.3 meV per GPa."]}, "run_times": {"this_property": ["r²SCAN relaxation in a fixed cell, 7 runs (36 atoms, 90 k-points): from 34 s (4 steps) to 76 s (6 steps) on 16 vCPUs (AMD EPYC), summing to 6.2 min.", "r²SCAN single point with band energies, 3 runs (36 atoms, 24 k-points, bands at 36 k-points): 14 to 21 s each on 16 vCPUs (AMD EPYC), summing to 53 s.", "Together these used 1.9 vCPU-hours."]}}